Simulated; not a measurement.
{"formula": "Pd4Cu5Si", "space_group": "P-1", "property": "optical response and colour of a metal", "method": {"name": "r²SCAN", "program": "dft", "known_error": "In our tests on 21 metals, its reflectance near 633 nm missed the measured one by 4 percentage points in the median, but by 19 to 28 in copper, TiN and AuAl₂, and in an earlier test by 38 in VN."}, "notes": ["The spectrum is that of independent particles, without local fields or spin–orbit coupling. The free electrons' damping isn't calculated, but taken as 0.1 eV. The transitions between bands are smeared by 0.1 eV, and their lifetimes, which would smooth peaks and dips, are left out.", "A reflectance is a flat surface's at normal incidence, and the colour is that of its mirror reflection in daylight. They and ε are means over polarisations. The film is free-standing and has that mean ε, and the sunlight is AM1.5G. The sphere is far smaller than the wavelength, and a value for a range is a mean over photon energy.", "r²SCAN puts the filled d bands of Cu too high, so any transitions from them begin too low, in a true metal by some tenths of an eV.", "The lowest plasmon is taken as the first energy at which ε₁ rises through zero with an ε₂ under 2, or under 5 if that zero is sharp."], "values": {"unscreened_plasma_energy_of_free_electrons_eV": 5.37, "least_unscreened_plasma_energy_over_polarisations_eV": 4.45, "polarisation_of_plasmon_and_onset": "in the direction in which the crystal conducts best", "lowest_plasmon_eV": null, "interband_onset_eV": null, "reflectance_percent": {"450 nm": 55, "550 nm": 61, "633 nm": 64, "650 nm": 65}, "permittivity_at_633_nm": {"ε1": -9.8, "ε2": 18}, "interband_ε2": {"0.5 eV": 83, "0.75 eV": 45, "1 eV": 30, "1.25 eV": 26, "1.5 eV": 25, "2 eV": 17, "3 eV": 9.5, "5 eV": 5.4}, "plasmonic_quality_−ε1/ε2_at_633_nm": 0.55, "colour_CIELAB": {"L*": 83, "a*": 0, "b*": 6, "C*": 6}, "sunlight_absorbed_by_an_opaque_piece_percent": 33, "daylight_through_a_10_nm_film_percent": 27, "width_of_hyperbolic_range_eV": 0.0, "absorption_of_a_small_sphere_in_water_um2_per_um3": {"400 to 700 nm": 20, "700 to 1350 nm": 4.5}, "mean_interband_ε2_from_800_to_2500_nm": 38}, "structure": {"cell": {"a": 4.382, "b": 5.248, "c": 6.042, "alpha": 75.79, "beta": 74.54, "gamma": 80.68}, "sites": [["Pd", "2i", 0.1782, 0.7809, 0.6224], ["Pd", "2i", 0.3665, 0.5968, 0.1968], ["Cu", "1a", 0, 0, 0], ["Cu", "2i", 0.2237, 0.2786, 0.6052], ["Cu", "2i", 0.4085, 0.0825, 0.2001], ["Si", "1c", 0, 0.5, 0]], "relaxed_in": "r²SCAN", "starting_structure": "a calculated one from the Alexandria database"}, "ground_state": {"method": "r²SCAN", "program": "dft", "energy_above_hull_meV_per_atom": 32, "magnetic_order": "none"}, "notes_on_the_results": {"notes": ["The free electrons' plasma energy is 5.37 eV (6.4 at 17° from a, 5.0 at 10° from c and 4.5 at 26° from b). The plasmon is given for light polarised in the direction in which the crystal conducts best. That polarisation's ε₁ first rises through zero at 7.16 eV, but with an ε₂ of 3.9 that is too damped to count as a plasmon. With such a loss a zero counts only if its width is under a fifth of its energy, and this one's width is more than that energy. That polarisation has no plasmon up to 24 eV.", "For light polarised in the direction in which the crystal conducts best, the ε₂ of the transitions between bands is already over 1 at 0.3 eV, the lowest energy that is looked at, so no onset is given.", "At 633 nm, depending on the polarisation, the reflectance runs from 63 to 66%, a contrast of 4 points by the unrounded values.", "The absorption of a small sphere of it in water has no strong, clear peak between 0.5 and 5 eV, but rises to 70 μm² per μm³ by 5 eV. The sphere's plasmon needs ε₁ near −3.5 and a small ε₂.", "From 6.49 eV to 7.76 eV, ε₁ is negative for one polarisation and positive for another, and that is the widest of several such stretches. But to count as hyperbolic it has to be larger in size than ε₂ in both, and no such range is 0.05 eV wide. Within that stretch it comes nearest at 7.44 eV, where ε is −0.20 + 3.7i at 10° from c and 0.21 + 3.9i at 23° from b."]}, "run_times": {"this_property": ["r²SCAN single point with independent-particle optics (10 atoms, 539 k-points, 149 bands, k·p interpolation between the k-points): 2.2 min on 16 vCPUs (AMD EPYC)."]}}